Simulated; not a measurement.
{"material": "amorphous B₀.₅La₀.₅O₀.₉₁N₀.₃₉ on GaN", "family": "amorphous insulators on GaN and silicon carbide", "design": {"channel": "GaN", "host": "B", "guest": "La", "share": 0.5, "nitrogen": 0.3}, "what": "one periodic stack of amorphous B₀.₅La₀.₅O₀.₉₁N₀.₃₉ and GaN(0001), with two interfaces", "formula": "Ga120La25B25H18N142O51", "method": "Quenched from the melt with the learned potential PET-MAD, and partly relaxed in r²SCAN with the channel's inner planes held. The barriers use this stack's line-up, HSE06 edges for the channel, and dielectric-dependent PBE0 edges for the vibrating glass. The channel is two mirrored halves, whose backs are capped with hydrogen and face each other across a gap.", "check_against_measurements": {"summary": "Barriers for holes were compared with 18 photoemission values from three groups, mostly of simple oxides on GaN. A change of insulator within one group's values was 0.63 eV off, against 1.03 eV for predicting no change, but among the metal oxides alone it was hardly better than predicting no change. Barriers for electrons failed the same check (1.6 eV off, no better than no change), and oxynitrides, the interface's own dipole and the other properties are unchecked.", "properties": {"barrier for holes": {"bar": "missed, with an error in a change of 0.63 eV, where 0.5 was allowed and predicting no change gives 1.03", "least_change_taken_as_resolved": "0.65 eV"}}, "failed": {"barrier for electrons": "an error in a change of 1.63 eV, against a bar of 0.50 and 1.60 for predicting no change"}}, "known_limit": "Against 12 measured cases on GaN and SiC, ten of this method's conduction edges were within about 0.8 eV, as often high as low. MgO's was about 3 eV too low, and that of an oxide of Al and Ti 1.5 eV too high. So a change in the barrier for electrons between insulators was no better than predicting none.", "caveats": ["By our own rule, a cell is partly crystallised if its cations' strongest Bragg peak is over half a perfect crystal's. Glassy ones have 0.15 to 0.4 of it, and some lie between.", "The hybrid's gaps of these glasses can miss those of real films by about 2 eV either way. Silica's is 9.9 eV against a measured 8.9 (Afanas'ev and Stesmans, 2000), and MgO's barriers on GaN are 2.3 eV for holes and 0.1 for electrons, against a measured 1.2 and 2.8 (Supardan and colleagues, 2019)."], "against_photoemission": "This very pair wasn't compared. In the check's La₂O₃ on GaN, the barrier for holes is 0.97 eV below one group's measured value. Nitrogen moves the valence edge, and this design may miss by another amount.", "quench_ps": 13.8, "partly_crystallised": false, "strongest_bragg_peak_of_the_cations": 0.186, "barriers_ev": {"electrons": 1.62, "holes": 0.396}, "r2scan_gap_at_one_k_point_ev": 1.253, "largest_force_left_ev_angstrom": 0.113, "structure_from_learned_potential": {"lattice_angstrom": [[9.567, 5.524, 0.0], [-9.567, 5.524, 0.0], [0.0, 0.0, 47.147]], "sites_fractional": [["Ga", 0.9984, 0.5009, 0.5885], ["Ga", 0.152, 0.825, 0.5964], ["Ga", 0.0021, 0.0049, 0.59], ["Ga", 0.1711, 0.3371, 0.597], ["Ga", 0.3302, 0.6715, 0.5989], ["Ga", 0.3217, 0.1604, 0.5964], ["Ga", 0.5073, 0.5112, 0.5952], ["Ga", 0.67, 0.8317, 0.5927], ["Ga", 0.4962, 0.9983, 0.5885], ["Ga", 0.6597, 0.3349, 0.5958], ["Ga", 0.8344, 0.6722, 0.5955], ["Ga", 0.8271, 0.1593, 0.5964], ["N", 0.1646, 0.6665, 0.5803], ["N", 0.3254, 0.9927, 0.5824], ["N", 0.1681, 0.1751, 0.5797], ["N", 0.3357, 0.5081, 0.5835], ["N", 0.5, 0.8325, 0.5821], ["N", 0.4919, 0.3325, 0.5827], ["N", 0.6697, 0.667, 0.5791], ["N", 0.8319, 0.0018, 0.5799], ["N", 0.6643, 0.1684, 0.5818], ["N", 0.83, 0.4999, 0.5819], ["N", 0.9988, 0.8351, 0.5799], ["N", 0.9972, 0.3305, 0.5838], ["Ga", 0.1685, 0.6684, 0.5393], ["Ga", 0.3303, 0.9992, 0.5398], ["Ga", 0.1681, 0.1689, 0.5393], ["Ga", 0.334, 0.5014, 0.5412], ["Ga", 0.4995, 0.8311, 0.5396], ["Ga", 0.4981, 0.3333, 0.5408], ["Ga", 0.667, 0.666, 0.539], ["Ga", 0.8328, 0.0001, 0.5391], ["Ga", 0.668, 0.1684, 0.5396], ["Ga", 0.8315, 0.5005, 0.5396], ["Ga", 0.9998, 0.8326, 0.5393], ["Ga", 0.0005, 0.3313, 0.5401], ["N", 0.0, 0.5, 0.5264], ["N", 0.1667, 0.8333, 0.5264], ["N", 0.0, 0.0, 0.5264], ["N", 0.1667, 0.3333, 0.5264], ["N", 0.3333, 0.6667, 0.5264], ["N", 0.3333, 0.1667, 0.5264], ["N", 0.5, 0.5, 0.5264], ["N", 0.6667, 0.8333, 0.5264], ["N", 0.5, 0.0, 0.5264], ["N", 0.6667, 0.3333, 0.5264], ["N", 0.8333, 0.6667, 0.5264], ["N", 0.8333, 0.1667, 0.5264], ["Ga", 0.0, 0.5, 0.4849], ["Ga", 0.1667, 0.8333, 0.4849], ["Ga", 0.0, 0.0, 0.4849], ["Ga", 0.1667, 0.3333, 0.4849], ["Ga", 0.3333, 0.6667, 0.4849], ["Ga", 0.3333, 0.1667, 0.4849], ["Ga", 0.5, 0.5, 0.4849], ["Ga", 0.6667, 0.8333, 0.4849], ["Ga", 0.5, 0.0, 0.4849], ["Ga", 0.6667, 0.3333, 0.4849], ["Ga", 0.8333, 0.6667, 0.4849], ["Ga", 0.8333, 0.1667, 0.4849], ["N", 0.1667, 0.6667, 0.4714], ["N", 0.3333, 1.0, 0.4714], ["N", 0.1667, 0.1667, 0.4714], ["N", 0.3333, 0.5, 0.4714], ["N", 0.5, 0.8333, 0.4714], ["N", 0.5, 0.3333, 0.4714], ["N", 0.6667, 0.6667, 0.4714], ["N", 0.8333, 1.0, 0.4714], ["N", 0.6667, 0.1667, 0.4714], ["N", 0.8333, 0.5, 0.4714], ["N", 0.0, 0.8333, 0.4714], ["N", 1.0, 0.3333, 0.4714], ["Ga", 0.1667, 0.6667, 0.4298], ["Ga", 0.3333, 1.0, 0.4298], ["Ga", 0.1667, 0.1667, 0.4298], ["Ga", 0.3333, 0.5, 0.4298], ["Ga", 0.5, 0.8333, 0.4298], ["Ga", 0.5, 0.3333, 0.4298], ["Ga", 0.6667, 0.6667, 0.4298], ["Ga", 0.8333, 1.0, 0.4298], ["Ga", 0.6667, 0.1667, 0.4298], ["Ga", 0.8333, 0.5, 0.4298], ["Ga", 0.0, 0.8333, 0.4298], ["Ga", 1.0, 0.3333, 0.4298], ["N", 0.0, 0.5, 0.4163], ["N", 0.1667, 0.8333, 0.4163], ["N", 0.0, 0.0, 0.4163], ["N", 0.1667, 0.3333, 0.4163], ["N", 0.3333, 0.6667, 0.4163], ["N", 0.3333, 0.1667, 0.4163], ["N", 0.5, 0.5, 0.4163], ["N", 0.6667, 0.8333, 0.4163], ["N", 0.5, 0.0, 0.4163], ["N", 0.6667, 0.3333, 0.4163], ["N", 0.8333, 0.6667, 0.4163], ["N", 0.8333, 0.1667, 0.4163], ["Ga", 0.0, 0.5, 0.3748], ["Ga", 0.1667, 0.8333, 0.3748], ["Ga", 0.0, 0.0, 0.3748], ["Ga", 0.1667, 0.3333, 0.3748], ["Ga", 0.3333, 0.6667, 0.3748], ["Ga", 0.3333, 0.1667, 0.3748], ["Ga", 0.5, 0.5, 0.3748], ["Ga", 0.6667, 0.8333, 0.3748], ["Ga", 0.5, 0.0, 0.3748], ["Ga", 0.6667, 0.3333, 0.3748], ["Ga", 0.8333, 0.6667, 0.3748], ["Ga", 0.8333, 0.1667, 0.3748], ["N", 0.1667, 0.6667, 0.3612], ["N", 0.3333, 1.0, 0.3612], ["N", 0.1667, 0.1667, 0.3612], ["N", 0.3333, 0.5, 0.3612], ["N", 0.5, 0.8333, 0.3612], ["N", 0.5, 0.3333, 0.3612], ["N", 0.6667, 0.6667, 0.3612], ["N", 0.8333, 1.0, 0.3612], ["N", 0.6667, 0.1667, 0.3612], ["N", 0.8333, 0.5, 0.3612], ["N", 0.0, 0.8333, 0.3612], ["N", 1.0, 0.3333, 0.3612], ["H", 0.3333, 1.0, 0.3395], ["H", 0.1667, 0.1667, 0.3395], ["H", 0.3333, 0.5, 0.3395], ["H", 0.5, 0.8333, 0.3395], ["H", 0.6667, 0.6667, 0.3395], ["H", 0.6667, 0.1667, 0.3395], ["H", 0.8333, 0.5, 0.3395], ["H", 0.0, 0.8333, 0.3395], ["H", 1.0, 0.3333, 0.3395], ["Ga", 0.0015, 0.5034, 0.998], ["Ga", 0.1775, 0.8363, 0.9998], ["Ga", 0.0036, 0.0091, 0.9995], ["Ga", 0.173, 0.3472, 0.0016], ["Ga", 0.3375, 0.6681, 0.0026], ["Ga", 0.3283, 0.163, 0.9995], ["Ga", 0.4968, 0.4969, 0.997], ["Ga", 0.6706, 0.8385, 0.0024], ["Ga", 0.4999, 0.0007, 0.001], ["Ga", 0.6678, 0.3337, 0.9985], ["Ga", 0.8381, 0.6746, 0.9961], ["Ga", 0.8381, 0.1706, 0.0022], ["N", 0.1672, 0.6665, 0.0132], ["N", 0.3347, 0.0023, 0.0148], ["N", 0.1676, 0.1745, 0.0134], ["N", 0.3418, 0.5052, 0.0155], ["N", 0.5033, 0.8356, 0.0145], ["N", 0.4999, 0.3316, 0.0118], ["N", 0.6669, 0.6654, 0.0116], ["N", 0.8364, 0.0033, 0.0153], ["N", 0.6684, 0.1692, 0.0137], ["N", 0.834, 0.5064, 0.0119], ["N", 0.0071, 0.8384, 0.0117], ["N", 0.0028, 0.3404, 0.0142], ["Ga", 0.1658, 0.6662, 0.055], ["Ga", 0.3332, 0.0003, 0.0555], ["Ga", 0.1667, 0.1674, 0.0549], ["Ga", 0.3352, 0.5004, 0.0559], ["Ga", 0.5006, 0.8338, 0.0558], ["Ga", 0.5002, 0.3332, 0.0541], ["Ga", 0.6665, 0.665, 0.054], ["Ga", 0.8342, 0.0006, 0.056], ["Ga", 0.6667, 0.1674, 0.0551], ["Ga", 0.8335, 0.5014, 0.0539], ["Ga", 0.0006, 0.8335, 0.054], ["Ga", 0.0007, 0.3349, 0.0553], ["N", 0.0, 0.5, 0.0687], ["N", 0.1667, 0.8333, 0.0687], ["N", 0.0, 0.0, 0.0687], ["N", 0.1667, 0.3333, 0.0687], ["N", 0.3333, 0.6667, 0.0687], ["N", 0.3333, 0.1667, 0.0687], ["N", 0.5, 0.5, 0.0687], ["N", 0.6667, 0.8333, 0.0687], ["N", 0.5, 0.0, 0.0687], ["N", 0.6667, 0.3333, 0.0687], ["N", 0.8333, 0.6667, 0.0687], ["N", 0.8333, 0.1667, 0.0687], ["Ga", 0.0, 0.5, 0.1102], ["Ga", 0.1667, 0.8333, 0.1102], ["Ga", 0.0, 0.0, 0.1102], ["Ga", 0.1667, 0.3333, 0.1102], ["Ga", 0.3333, 0.6667, 0.1102], ["Ga", 0.3333, 0.1667, 0.1102], ["Ga", 0.5, 0.5, 0.1102], ["Ga", 0.6667, 0.8333, 0.1102], ["Ga", 0.5, 0.0, 0.1102], ["Ga", 0.6667, 0.3333, 0.1102], ["Ga", 0.8333, 0.6667, 0.1102], ["Ga", 0.8333, 0.1667, 0.1102], ["N", 0.1667, 0.6667, 0.1238], ["N", 0.3333, 1.0, 0.1238], ["N", 0.1667, 0.1667, 0.1238], ["N", 0.3333, 0.5, 0.1238], ["N", 0.5, 0.8333, 0.1238], ["N", 0.5, 0.3333, 0.1238], ["N", 0.6667, 0.6667, 0.1238], ["N", 0.8333, 1.0, 0.1238], ["N", 0.6667, 0.1667, 0.1238], ["N", 0.8333, 0.5, 0.1238], ["N", 0.0, 0.8333, 0.1238], ["N", 1.0, 0.3333, 0.1238], ["Ga", 0.1667, 0.6667, 0.1653], ["Ga", 0.3333, 1.0, 0.1653], ["Ga", 0.1667, 0.1667, 0.1653], ["Ga", 0.3333, 0.5, 0.1653], ["Ga", 0.5, 0.8333, 0.1653], ["Ga", 0.5, 0.3333, 0.1653], ["Ga", 0.6667, 0.6667, 0.1653], ["Ga", 0.8333, 1.0, 0.1653], ["Ga", 0.6667, 0.1667, 0.1653], ["Ga", 0.8333, 0.5, 0.1653], ["Ga", 0.0, 0.8333, 0.1653], ["Ga", 1.0, 0.3333, 0.1653], ["N", 0.0, 0.5, 0.1788], ["N", 0.1667, 0.8333, 0.1788], ["N", 0.0, 0.0, 0.1788], ["N", 0.1667, 0.3333, 0.1788], ["N", 0.3333, 0.6667, 0.1788], ["N", 0.3333, 0.1667, 0.1788], ["N", 0.5, 0.5, 0.1788], ["N", 0.6667, 0.8333, 0.1788], ["N", 0.5, 0.0, 0.1788], ["N", 0.6667, 0.3333, 0.1788], ["N", 0.8333, 0.6667, 0.1788], ["N", 0.8333, 0.1667, 0.1788], ["Ga", 0.0, 0.5, 0.2203], ["Ga", 0.1667, 0.8333, 0.2203], ["Ga", 0.0, 0.0, 0.2203], ["Ga", 0.1667, 0.3333, 0.2203], ["Ga", 0.3333, 0.6667, 0.2203], ["Ga", 0.3333, 0.1667, 0.2203], ["Ga", 0.5, 0.5, 0.2203], ["Ga", 0.6667, 0.8333, 0.2203], ["Ga", 0.5, 0.0, 0.2203], ["Ga", 0.6667, 0.3333, 0.2203], ["Ga", 0.8333, 0.6667, 0.2203], ["Ga", 0.8333, 0.1667, 0.2203], ["N", 0.1667, 0.6667, 0.2339], ["N", 0.3333, 1.0, 0.2339], ["N", 0.1667, 0.1667, 0.2339], ["N", 0.3333, 0.5, 0.2339], ["N", 0.5, 0.8333, 0.2339], ["N", 0.5, 0.3333, 0.2339], ["N", 0.6667, 0.6667, 0.2339], ["N", 0.8333, 1.0, 0.2339], ["N", 0.6667, 0.1667, 0.2339], ["N", 0.8333, 0.5, 0.2339], ["N", 0.0, 0.8333, 0.2339], ["N", 1.0, 0.3333, 0.2339], ["H", 0.3333, 1.0, 0.2556], ["H", 0.1667, 0.1667, 0.2556], ["H", 0.3333, 0.5, 0.2556], ["H", 0.5, 0.8333, 0.2556], ["H", 0.6667, 0.6667, 0.2556], ["H", 0.6667, 0.1667, 0.2556], ["H", 0.8333, 0.5, 0.2556], ["H", 0.0, 0.8333, 0.2556], ["H", 1.0, 0.3333, 0.2556], ["O", 0.6915, 0.8097, 0.6303], ["La", 0.4704, 0.8626, 0.8686], ["O", 0.8876, 0.4758, 0.8419], ["B", 0.1939, 0.725, 0.64], ["N", 0.2503, 0.5485, 0.9182], ["N", 0.1986, 0.3969, 0.9621], ["La", 0.6102, 0.975, 0.7985], ["B", 0.3584, 0.9363, 0.9474], ["N", 0.3047, 0.7124, 0.6364], ["B", 0.6926, 0.6843, 0.6426], ["La", 0.3871, 0.1164, 0.7689], ["N", 0.9732, 0.4906, 0.9567], ["B", 0.6678, 0.7684, 0.756], ["B", 0.5966, 0.6324, 0.6933], ["N", 0.9691, 0.9999, 0.9589], ["La", 0.8503, 0.9773, 0.6623], ["O", 0.7058, 0.9748, 0.8431], ["B", 0.1577, 0.6678, 0.8496], ["La", 0.9579, 0.8352, 0.7821], ["La", 0.3738, 0.4312, 0.7295], ["N", 0.2814, 0.1251, 0.635], ["O", 0.384, 0.3449, 0.7728], ["O", 0.6698, 0.3803, 0.7579], ["B", 0.7395, 0.4033, 0.8446], ["O", 0.3784, 0.4889, 0.8219], ["B", 0.78, 0.0728, 0.7137], ["O", 0.2725, 0.3064, 0.9231], ["N", 0.0195, 0.9962, 0.7428], ["O", 0.5639, 0.5531, 0.6338], ["La", 0.0252, 0.2178, 0.9323], ["O", 0.6435, 0.3282, 0.6342], ["La", 0.1725, 0.2563, 0.7979], ["O", 0.2244, 0.8449, 0.9598], ["B", 0.9465, 0.3195, 0.7838], ["O", 0.5186, 0.6712, 0.7085], ["O", 0.8939, 0.197, 0.7983], ["O", 0.2172, 0.78, 0.8686], ["O", 0.9577, 0.7242, 0.6808], ["O", 0.4576, 0.0283, 0.8306], ["O", 0.6683, 0.0277, 0.6989], ["O", 0.0304, 0.3518, 0.6664], ["O", 0.5374, 0.2111, 0.6863], ["O", 0.9452, 0.6978, 0.9123], ["O", 0.8515, 0.1762, 0.9633], ["O", 0.3578, 0.9802, 0.9192], ["La", 0.2001, 0.6764, 0.779], ["La", 0.8744, 0.2273, 0.8519], ["B", 0.3994, 0.6147, 0.8192], ["N", 0.6721, 0.2555, 0.841], ["La", 0.7708, 0.8162, 0.8675], ["N", 0.4584, 0.4603, 0.9564], ["La", 0.4392, 0.8271, 0.721], ["O", 0.2471, 0.3902, 0.6851], ["B", 0.7206, 0.293, 0.7638], ["O", 0.1279, 0.2563, 0.7443], ["N", 0.486, 0.9871, 0.9618], ["O", 0.7091, 0.8614, 0.9618], ["O", 0.692, 0.718, 0.6736], ["O", 0.8624, 0.4156, 0.7035], ["O", 0.6318, 0.1547, 0.7677], ["O", 0.9113, 0.2947, 0.8987], ["B", 0.8341, 0.4153, 0.9558], ["B", 0.0692, 0.1215, 0.8698], ["O", 0.3388, 0.6592, 0.9632], ["O", 0.7243, 0.6804, 0.9099], ["La", 0.1613, 0.9446, 0.8448], ["O", 0.1843, 0.0309, 0.7984], ["N", 0.454, 0.3366, 0.8814], ["O", 0.373, 0.9949, 0.7088], ["O", 0.6395, 0.8681, 0.7539], ["B", 0.8332, 0.6934, 0.9264], ["La", 0.0557, 0.4034, 0.7165], ["La", 0.3056, 0.4458, 0.8771], ["O", 0.5028, 0.6721, 0.8746], ["La", 0.4675, 0.2683, 0.9307], ["N", 0.0839, 0.747, 0.6354], ["N", 0.6942, 0.3377, 0.9561], ["O", 0.8631, 0.5895, 0.8008], ["La", 0.7556, 0.267, 0.6656], ["N", 0.0913, 0.6913, 0.8246], ["O", 0.2922, 0.13, 0.9612], ["B", 0.5643, 0.4132, 0.8664], ["N", 0.4176, 0.7377, 0.8129], ["O", 0.1029, 0.0573, 0.6735], ["La", 0.1102, 0.933, 0.9325], ["O", 0.478, 0.2372, 0.8127], ["N", 0.0243, 0.0151, 0.8878], ["B", 0.9519, 0.7183, 0.6514], ["N", 0.8475, 0.7382, 0.9561], ["B", 0.4305, 0.1373, 0.7044], ["La", 0.8153, 0.5694, 0.7233], ["La", 0.0477, 0.5539, 0.9064], ["O", 0.2621, 0.5995, 0.7358], ["O", 0.0852, 0.4186, 0.7854], ["O", 0.1568, 0.548, 0.8569], ["La", 0.6025, 0.4801, 0.7983], ["O", 0.9352, 0.8573, 0.8321], ["O", 0.64, 0.9194, 0.903], ["B", 0.3142, 0.3865, 0.9485], ["N", 0.1117, 0.2202, 0.8497], ["O", 0.8675, 0.3509, 0.7647], ["La", 0.124, 0.9225, 0.7091], ["O", 0.0218, 0.0271, 0.6285], ["N", 0.676, 0.4894, 0.8493], ["N", 0.8309, 0.6903, 0.6351], ["B", 0.841, 0.8698, 0.9585], ["O", 0.3827, 0.8904, 0.7645], ["O", 0.5829, 0.5025, 0.6986], ["N", 0.7018, 0.6726, 0.7605], ["O", 0.2101, 0.3539, 0.6356], ["O", 0.0378, 0.7325, 0.7461], ["N", 0.9116, 0.1279, 0.7194], ["B", 0.144, 0.0724, 0.6452], ["La", 0.5326, 0.6946, 0.93], ["B", 0.2518, 0.5377, 0.9485], ["O", 0.7946, 0.1191, 0.6344], ["B", 0.9456, 0.589, 0.822], ["O", 0.3631, 0.198, 0.7182], ["La", 0.6734, 0.0959, 0.934], ["B", 0.1593, 0.3656, 0.6618], ["La", 0.4418, 0.332, 0.6588], ["B", 0.0225, 0.1213, 0.7366], ["B", 0.5326, 0.1746, 0.8299]]}, "structure_after_r2scan": {"lattice_angstrom": [[9.567, 5.524, 0.0], [-9.567, 5.524, 0.0], [0.0, 0.0, 47.147]], "sites_fractional": [["Ga", 0.9994, 0.5003, 0.5889], ["Ga", 0.1522, 0.8229, 0.5967], ["Ga", 0.0026, 0.003, 0.5907], ["Ga", 0.172, 0.3343, 0.5974], ["Ga", 0.3308, 0.6683, 0.5991], ["Ga", 0.3215, 0.1569, 0.5969], ["Ga", 0.5079, 0.5091, 0.5961], ["Ga", 0.6707, 0.8298, 0.5938], ["Ga", 0.4969, 0.9964, 0.5895], ["Ga", 0.6612, 0.3325, 0.5962], ["Ga", 0.8343, 0.6702, 0.596], ["Ga", 0.8267, 0.1561, 0.5966], ["N", 0.1663, 0.6655, 0.5804], ["N", 0.3259, 0.9903, 0.5823], ["N", 0.1684, 0.1727, 0.5798], ["N", 0.3362, 0.5054, 0.5835], ["N", 0.5006, 0.8305, 0.5824], ["N", 0.4927, 0.3306, 0.5832], ["N", 0.6696, 0.6652, 0.5794], ["N", 0.8324, 0.9989, 0.5801], ["N", 0.6647, 0.1662, 0.5817], ["N", 0.8306, 0.4985, 0.5819], ["N", 0.9991, 0.8332, 0.5801], ["N", 0.9981, 0.3293, 0.584], ["Ga", 0.1687, 0.6684, 0.5395], ["Ga", 0.3306, 0.9989, 0.5401], ["Ga", 0.168, 0.1686, 0.5396], ["Ga", 0.3343, 0.5012, 0.5415], ["Ga", 0.4998, 0.831, 0.5401], ["Ga", 0.4981, 0.3332, 0.5413], ["Ga", 0.667, 0.6659, 0.5394], ["Ga", 0.8328, 0.9996, 0.5394], ["Ga", 0.6677, 0.1681, 0.5399], ["Ga", 0.8315, 0.5004, 0.5399], ["Ga", 0.9998, 0.8325, 0.5395], ["Ga", 0.0005, 0.331, 0.5405], ["N", 0.0, 0.5, 0.5264], ["N", 0.1667, 0.8333, 0.5264], ["N", 0.0, 0.0, 0.5264], ["N", 0.1667, 0.3333, 0.5264], ["N", 0.3333, 0.6667, 0.5264], ["N", 0.3333, 0.1667, 0.5264], ["N", 0.5, 0.5, 0.5264], ["N", 0.6667, 0.8333, 0.5264], ["N", 0.5, 0.0, 0.5264], ["N", 0.6667, 0.3333, 0.5264], ["N", 0.8333, 0.6667, 0.5264], ["N", 0.8333, 0.1667, 0.5264], ["Ga", 0.0, 0.5, 0.4849], ["Ga", 0.1667, 0.8333, 0.4849], ["Ga", 0.0, 0.0, 0.4849], ["Ga", 0.1667, 0.3333, 0.4849], ["Ga", 0.3333, 0.6667, 0.4849], ["Ga", 0.3333, 0.1667, 0.4849], ["Ga", 0.5, 0.5, 0.4849], ["Ga", 0.6667, 0.8333, 0.4849], ["Ga", 0.5, 0.0, 0.4849], ["Ga", 0.6667, 0.3333, 0.4849], ["Ga", 0.8333, 0.6667, 0.4849], ["Ga", 0.8333, 0.1667, 0.4849], ["N", 0.1667, 0.6667, 0.4714], ["N", 0.3333, 1.0, 0.4714], ["N", 0.1667, 0.1667, 0.4714], ["N", 0.3333, 0.5, 0.4714], ["N", 0.5, 0.8333, 0.4714], ["N", 0.5, 0.3333, 0.4714], ["N", 0.6667, 0.6667, 0.4714], ["N", 0.8333, 1.0, 0.4714], ["N", 0.6667, 0.1667, 0.4714], ["N", 0.8333, 0.5, 0.4714], ["N", 0.0, 0.8333, 0.4714], ["N", 1.0, 0.3333, 0.4714], ["Ga", 0.1667, 0.6667, 0.4298], ["Ga", 0.3333, 1.0, 0.4298], ["Ga", 0.1667, 0.1667, 0.4298], ["Ga", 0.3333, 0.5, 0.4298], ["Ga", 0.5, 0.8333, 0.4298], ["Ga", 0.5, 0.3333, 0.4298], ["Ga", 0.6667, 0.6667, 0.4298], ["Ga", 0.8333, 1.0, 0.4298], ["Ga", 0.6667, 0.1667, 0.4298], ["Ga", 0.8333, 0.5, 0.4298], ["Ga", 0.0, 0.8333, 0.4298], ["Ga", 1.0, 0.3333, 0.4298], ["N", 0.0, 0.5, 0.4163], ["N", 0.1667, 0.8333, 0.4163], ["N", 0.0, 0.0, 0.4163], ["N", 0.1667, 0.3333, 0.4163], ["N", 0.3333, 0.6667, 0.4163], ["N", 0.3333, 0.1667, 0.4163], ["N", 0.5, 0.5, 0.4163], ["N", 0.6667, 0.8333, 0.4163], ["N", 0.5, 0.0, 0.4163], ["N", 0.6667, 0.3333, 0.4163], ["N", 0.8333, 0.6667, 0.4163], ["N", 0.8333, 0.1667, 0.4163], ["Ga", 0.0, 0.5, 0.3748], ["Ga", 0.1667, 0.8333, 0.3748], ["Ga", 0.0, 0.0, 0.3748], ["Ga", 0.1667, 0.3333, 0.3748], ["Ga", 0.3333, 0.6667, 0.3748], ["Ga", 0.3333, 0.1667, 0.3748], ["Ga", 0.5, 0.5, 0.3748], ["Ga", 0.6667, 0.8333, 0.3748], ["Ga", 0.5, 0.0, 0.3748], ["Ga", 0.6667, 0.3333, 0.3748], ["Ga", 0.8333, 0.6667, 0.3748], ["Ga", 0.8333, 0.1667, 0.3748], ["N", 0.1667, 0.6667, 0.3612], ["N", 0.3333, 1.0, 0.3612], ["N", 0.1667, 0.1667, 0.3612], ["N", 0.3333, 0.5, 0.3612], ["N", 0.5, 0.8333, 0.3612], ["N", 0.5, 0.3333, 0.3612], ["N", 0.6667, 0.6667, 0.3612], ["N", 0.8333, 1.0, 0.3612], ["N", 0.6667, 0.1667, 0.3612], ["N", 0.8333, 0.5, 0.3612], ["N", 0.0, 0.8333, 0.3612], ["N", 1.0, 0.3333, 0.3612], ["H", 0.3333, 1.0, 0.3395], ["H", 0.1667, 0.1667, 0.3395], ["H", 0.3333, 0.5, 0.3395], ["H", 0.5, 0.8333, 0.3395], ["H", 0.6667, 0.6667, 0.3395], ["H", 0.6667, 0.1667, 0.3395], ["H", 0.8333, 0.5, 0.3395], ["H", 0.0, 0.8333, 0.3395], ["H", 1.0, 0.3333, 0.3395], ["Ga", 1.0, 0.5008, 0.9982], ["Ga", 0.178, 0.8358, 0.0004], ["Ga", 0.0024, 0.0064, 0.0], ["Ga", 0.1712, 0.3446, 0.0019], ["Ga", 0.3354, 0.6661, 0.0024], ["Ga", 0.3261, 0.1604, 0.0001], ["Ga", 0.4949, 0.4948, 0.9971], ["Ga", 0.6693, 0.8346, 0.0026], ["Ga", 0.5011, 0.0024, 0.0002], ["Ga", 0.6668, 0.3332, 0.9988], ["Ga", 0.8387, 0.6715, 0.997], ["Ga", 0.8334, 0.1663, 0.0008], ["N", 0.166, 0.6644, 0.0135], ["N", 0.3354, 0.0013, 0.0151], ["N", 0.1658, 0.1725, 0.0138], ["N", 0.3401, 0.5039, 0.0156], ["N", 0.5023, 0.8347, 0.0139], ["N", 0.4983, 0.3298, 0.0121], ["N", 0.6666, 0.6623, 0.0122], ["N", 0.8344, 0.0013, 0.0151], ["N", 0.6683, 0.1692, 0.0138], ["N", 0.8338, 0.5043, 0.0125], ["N", 0.0072, 0.837, 0.0123], ["N", 0.9992, 0.336, 0.0138], ["Ga", 0.1656, 0.6659, 0.055], ["Ga", 0.3336, 0.0003, 0.0555], ["Ga", 0.1664, 0.1672, 0.055], ["Ga", 0.335, 0.5004, 0.0558], ["Ga", 0.5004, 0.834, 0.0553], ["Ga", 0.5, 0.3331, 0.054], ["Ga", 0.6663, 0.6644, 0.0541], ["Ga", 0.8339, 0.0008, 0.0557], ["Ga", 0.6668, 0.1673, 0.0549], ["Ga", 0.8334, 0.5011, 0.0541], ["Ga", 0.0008, 0.8334, 0.0542], ["Ga", 0.9997, 0.334, 0.055], ["N", 0.0, 0.5, 0.0687], ["N", 0.1667, 0.8333, 0.0687], ["N", 0.0, 0.0, 0.0687], ["N", 0.1667, 0.3333, 0.0687], ["N", 0.3333, 0.6667, 0.0687], ["N", 0.3333, 0.1667, 0.0687], ["N", 0.5, 0.5, 0.0687], ["N", 0.6667, 0.8333, 0.0687], ["N", 0.5, 0.0, 0.0687], ["N", 0.6667, 0.3333, 0.0687], ["N", 0.8333, 0.6667, 0.0687], ["N", 0.8333, 0.1667, 0.0687], ["Ga", 0.0, 0.5, 0.1102], ["Ga", 0.1667, 0.8333, 0.1102], ["Ga", 0.0, 0.0, 0.1102], ["Ga", 0.1667, 0.3333, 0.1102], ["Ga", 0.3333, 0.6667, 0.1102], ["Ga", 0.3333, 0.1667, 0.1102], ["Ga", 0.5, 0.5, 0.1102], ["Ga", 0.6667, 0.8333, 0.1102], ["Ga", 0.5, 0.0, 0.1102], ["Ga", 0.6667, 0.3333, 0.1102], ["Ga", 0.8333, 0.6667, 0.1102], ["Ga", 0.8333, 0.1667, 0.1102], ["N", 0.1667, 0.6667, 0.1238], ["N", 0.3333, 1.0, 0.1238], ["N", 0.1667, 0.1667, 0.1238], ["N", 0.3333, 0.5, 0.1238], ["N", 0.5, 0.8333, 0.1238], ["N", 0.5, 0.3333, 0.1238], ["N", 0.6667, 0.6667, 0.1238], ["N", 0.8333, 1.0, 0.1238], ["N", 0.6667, 0.1667, 0.1238], ["N", 0.8333, 0.5, 0.1238], ["N", 0.0, 0.8333, 0.1238], ["N", 1.0, 0.3333, 0.1238], ["Ga", 0.1667, 0.6667, 0.1653], ["Ga", 0.3333, 1.0, 0.1653], ["Ga", 0.1667, 0.1667, 0.1653], ["Ga", 0.3333, 0.5, 0.1653], ["Ga", 0.5, 0.8333, 0.1653], ["Ga", 0.5, 0.3333, 0.1653], ["Ga", 0.6667, 0.6667, 0.1653], ["Ga", 0.8333, 1.0, 0.1653], ["Ga", 0.6667, 0.1667, 0.1653], ["Ga", 0.8333, 0.5, 0.1653], ["Ga", 0.0, 0.8333, 0.1653], ["Ga", 1.0, 0.3333, 0.1653], ["N", 0.0, 0.5, 0.1788], ["N", 0.1667, 0.8333, 0.1788], ["N", 0.0, 0.0, 0.1788], ["N", 0.1667, 0.3333, 0.1788], ["N", 0.3333, 0.6667, 0.1788], ["N", 0.3333, 0.1667, 0.1788], ["N", 0.5, 0.5, 0.1788], ["N", 0.6667, 0.8333, 0.1788], ["N", 0.5, 0.0, 0.1788], ["N", 0.6667, 0.3333, 0.1788], ["N", 0.8333, 0.6667, 0.1788], ["N", 0.8333, 0.1667, 0.1788], ["Ga", 0.0, 0.5, 0.2203], ["Ga", 0.1667, 0.8333, 0.2203], ["Ga", 0.0, 0.0, 0.2203], ["Ga", 0.1667, 0.3333, 0.2203], ["Ga", 0.3333, 0.6667, 0.2203], ["Ga", 0.3333, 0.1667, 0.2203], ["Ga", 0.5, 0.5, 0.2203], ["Ga", 0.6667, 0.8333, 0.2203], ["Ga", 0.5, 0.0, 0.2203], ["Ga", 0.6667, 0.3333, 0.2203], ["Ga", 0.8333, 0.6667, 0.2203], ["Ga", 0.8333, 0.1667, 0.2203], ["N", 0.1667, 0.6667, 0.2339], ["N", 0.3333, 1.0, 0.2339], ["N", 0.1667, 0.1667, 0.2339], ["N", 0.3333, 0.5, 0.2339], ["N", 0.5, 0.8333, 0.2339], ["N", 0.5, 0.3333, 0.2339], ["N", 0.6667, 0.6667, 0.2339], ["N", 0.8333, 1.0, 0.2339], ["N", 0.6667, 0.1667, 0.2339], ["N", 0.8333, 0.5, 0.2339], ["N", 0.0, 0.8333, 0.2339], ["N", 1.0, 0.3333, 0.2339], ["H", 0.3333, 1.0, 0.2556], ["H", 0.1667, 0.1667, 0.2556], ["H", 0.3333, 0.5, 0.2556], ["H", 0.5, 0.8333, 0.2556], ["H", 0.6667, 0.6667, 0.2556], ["H", 0.6667, 0.1667, 0.2556], ["H", 0.8333, 0.5, 0.2556], ["H", 0.0, 0.8333, 0.2556], ["H", 1.0, 0.3333, 0.2556], ["O", 0.6922, 0.8051, 0.6311], ["La", 0.465, 0.8421, 0.8669], ["O", 0.8726, 0.4332, 0.8374], ["B", 0.1934, 0.7167, 0.6398], ["N", 0.2413, 0.537, 0.9184], ["N", 0.192, 0.3885, 0.9624], ["La", 0.6089, 0.953, 0.798], ["B", 0.3586, 0.9407, 0.9477], ["N", 0.3049, 0.705, 0.6368], ["B", 0.6934, 0.6796, 0.6432], ["La", 0.3875, 0.0941, 0.7684], ["N", 0.971, 0.489, 0.9574], ["B", 0.6677, 0.7459, 0.7558], ["B", 0.603, 0.6211, 0.6939], ["N", 0.9647, 0.9906, 0.9599], ["La", 0.8557, 0.9732, 0.6631], ["O", 0.7046, 0.9502, 0.8429], ["B", 0.1443, 0.6355, 0.8489], ["La", 0.961, 0.8114, 0.7821], ["La", 0.3786, 0.4105, 0.7297], ["N", 0.2837, 0.116, 0.6354], ["O", 0.3833, 0.3216, 0.7735], ["O", 0.6625, 0.3521, 0.7565], ["B", 0.7308, 0.3703, 0.8456], ["O", 0.3772, 0.4656, 0.8223], ["B", 0.7826, 0.0512, 0.7148], ["O", 0.2702, 0.3018, 0.9235], ["N", 0.0334, 0.9769, 0.7437], ["O", 0.5638, 0.5478, 0.6345], ["La", 0.0195, 0.2027, 0.9332], ["O", 0.6499, 0.3231, 0.6345], ["La", 0.1712, 0.2338, 0.798], ["O", 0.2284, 0.8453, 0.9611], ["B", 0.9396, 0.2951, 0.783], ["O", 0.5255, 0.6548, 0.7107], ["O", 0.8837, 0.1754, 0.7986], ["O", 0.2068, 0.7485, 0.868], ["O", 0.9548, 0.7051, 0.681], ["O", 0.4515, 0.0014, 0.8306], ["O", 0.6745, 0.0137, 0.699], ["O", 0.0254, 0.3092, 0.6682], ["O", 0.5358, 0.1914, 0.6852], ["O", 0.936, 0.6816, 0.9118], ["O", 0.8318, 0.161, 0.9617], ["O", 0.3492, 0.9792, 0.9196], ["La", 0.1985, 0.6513, 0.7788], ["La", 0.8758, 0.2069, 0.8515], ["B", 0.3983, 0.5908, 0.8184], ["N", 0.6585, 0.22, 0.8479], ["La", 0.7684, 0.7928, 0.8672], ["N", 0.4534, 0.4561, 0.9571], ["La", 0.442, 0.8086, 0.7215], ["O", 0.252, 0.3697, 0.6851], ["B", 0.7155, 0.266, 0.7618], ["O", 0.1306, 0.2349, 0.7445], ["N", 0.4902, 0.0029, 0.961], ["O", 0.7049, 0.8395, 0.9628], ["O", 0.6938, 0.713, 0.6743], ["O", 0.8667, 0.395, 0.7037], ["O", 0.6296, 0.1273, 0.7656], ["O", 0.9051, 0.2751, 0.899], ["B", 0.8316, 0.4185, 0.9563], ["B", 0.0651, 0.0994, 0.8697], ["O", 0.3304, 0.6515, 0.9632], ["O", 0.7209, 0.6783, 0.9124], ["La", 0.1548, 0.9184, 0.8453], ["O", 0.1869, 0.0142, 0.8002], ["N", 0.4471, 0.3188, 0.8819], ["O", 0.3763, 0.9795, 0.7099], ["O", 0.6398, 0.8463, 0.7543], ["B", 0.8301, 0.6829, 0.9273], ["La", 0.0554, 0.3778, 0.7178], ["La", 0.2997, 0.4275, 0.8777], ["O", 0.4996, 0.6545, 0.8754], ["La", 0.4594, 0.258, 0.9319], ["N", 0.0832, 0.7394, 0.6355], ["N", 0.6916, 0.3439, 0.9569], ["O", 0.8559, 0.5628, 0.7987], ["La", 0.7538, 0.2494, 0.6662], ["N", 0.0792, 0.659, 0.824], ["O", 0.2832, 0.1243, 0.9622], ["B", 0.558, 0.3894, 0.8665], ["N", 0.4148, 0.7142, 0.8131], ["O", 0.1038, 0.0361, 0.6738], ["La", 0.103, 0.9185, 0.9328], ["O", 0.4997, 0.2172, 0.8111], ["N", 0.0178, 0.9943, 0.8882], ["B", 0.95, 0.7074, 0.6517], ["N", 0.8574, 0.7326, 0.9568], ["B", 0.4315, 0.1204, 0.7041], ["La", 0.8172, 0.5467, 0.7242], ["La", 0.0392, 0.5366, 0.9058], ["O", 0.263, 0.5775, 0.7358], ["O", 0.079, 0.3927, 0.7845], ["O", 0.1364, 0.5129, 0.857], ["La", 0.6005, 0.4564, 0.7984], ["O", 0.929, 0.8288, 0.8321], ["O", 0.6189, 0.9107, 0.904], ["B", 0.3107, 0.3824, 0.9488], ["N", 0.1094, 0.1988, 0.8498], ["O", 0.8631, 0.3269, 0.7633], ["La", 0.1259, 0.8991, 0.709], ["O", 0.0248, 0.0231, 0.6289], ["N", 0.6746, 0.4623, 0.8501], ["N", 0.8309, 0.6851, 0.6355], ["B", 0.8391, 0.8576, 0.9593], ["O", 0.3812, 0.8673, 0.7648], ["O", 0.5923, 0.4918, 0.6979], ["N", 0.7035, 0.6517, 0.7611], ["O", 0.2134, 0.347, 0.6356], ["O", 0.0401, 0.7084, 0.746], ["N", 0.9118, 0.0961, 0.721], ["B", 0.1458, 0.0601, 0.6456], ["La", 0.5247, 0.6936, 0.9297], ["B", 0.2431, 0.5291, 0.9486], ["O", 0.7906, 0.1078, 0.634], ["B", 0.9355, 0.5551, 0.8197], ["O", 0.3681, 0.1848, 0.7177], ["La", 0.668, 0.109, 0.929], ["B", 0.1604, 0.3417, 0.6624], ["La", 0.4482, 0.3227, 0.659], ["B", 0.0286, 0.0981, 0.7372], ["B", 0.5344, 0.1475, 0.8311]]}, "definitions": "The barrier for holes is the channel's valence edge less the insulator's, and that for electrons is the insulator's conduction edge less the channel's. By our own rule, the glass's valence edge passes over one filled level for every 20 anions, which in oxides usually puts it 0.2 to 0.7 eV under the highest, and with nitrogen can put it further. Its conduction edge passes over up to as many empty levels that are spread over fewer than ten atoms.", "run_times": ["r²SCAN and HSE06 on the channel's crystal (4 atoms): 11 s on 16 vCPUs (Intel Xeon).", "melt, quench and vibrations of the glass with PET-MAD, 6 runs (106 atoms): 2,447 to 2,637 s each on 4 vCPUs (AMD EPYC).", "r²SCAN relaxation of the glass in the DFT code, 6 runs (106 atoms): 281 to 1,489 s each on 16 vCPUs (AMD EPYC, Intel Xeon).", "levels of the glass in the DFT code, once with HSE06 and twice with dielectric-dependent PBE0, 6 runs (106 atoms): 204 to 820 s each on 16 vCPUs (AMD EPYC, Intel Xeon).", "melt and quench of the insulator on the channel with PET-MAD, 10 runs (291 atoms): 855 to 1,903 s each on 16 vCPUs (AMD EPYC, Intel Xeon).", "r²SCAN relaxation of the stack in the DFT code, 10 runs (381 atoms): 616 to 1,017 s each on 16 vCPUs (AMD EPYC, Intel Xeon)."]}